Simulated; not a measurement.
{"formula": "ScCu4Al", "space_group": "F-43m", "property": "relaxed structure and formation energy", "method": {"name": "r²SCAN", "program": "dft", "known_error": "On alloys and other crystals with few anions or none in our tests, it missed measured formation enthalpies by 0.05 eV per atom and volumes by 1.5% on average. Its competing phases and elements may have used one too. Put on one zero, their energies agreed within 0.13 meV per atom in nine of ten, but about one magnetic run in fifty ended in another state."}, "notes": ["A learned potential took the relaxation's first steps, and DFT finished it. No distortion of lower symmetry was looked for, except any that an order of spins or orbitals brings, so the crystal may be unstable against one.", "The hull is built from a list of measured and predicted phases of these elements, in the same method. Most of those were relaxed by a learned potential and then loosely by DFT, which in a few left the potential's cell as it was.", "In our tests the cohesive energies of 22 transition metals missed by 0.4 eV per atom on average, and a compound carries its elements' errors in proportion.", "The states at the Fermi level are averaged over about 0.1 eV.", "The formation energy is relative to hcp Sc (ferromagnetic in r²SCAN, unlike the real metal; the moments lower that metal by about 40 meV per Sc atom), fcc Cu and fcc Al.", "Our list of phases has no other structure of this formula, so none was compared."], "structure": {"cell": {"a": 6.893}, "sites": [["Sc", "4a", 0, 0, 0], ["Cu", "16e", 0.6247, 0.6247, 0.6247], ["Al", "4c", 0.25, 0.25, 0.25]], "relaxed_in": "r²SCAN", "before_relaxation": {"source": "a calculated one from the Alexandria database", "space_group": "F-43m", "cell": {"a": 6.965}, "sites": [["Sc", "4a", 0, 0, 0], ["Cu", "16e", 0.6246, 0.6246, 0.6246], ["Al", "4c", 0.25, 0.25, 0.25]]}}, "values": {"formation_energy_eV_per_atom": -0.309, "energy_above_hull_meV_per_atom": 0, "cohesive_energy_eV_per_atom": 4.17, "band_gap_eV": 0.0, "states_at_fermi_level_per_eV_per_atom": 0.12, "unenhanced_sommerfeld_coefficient_mJ_per_K2_per_mol_of_atoms": 0.27, "density_g_per_cm3": 6.62, "volume_Å3_per_atom": 13.64, "magnetic_order": "none", "dimensions_of_bonding": 3, "is_polar": false, "nearest_neighbours_Å": {"Cu–Cu": 2.43, "Cu–Al": 2.86, "Sc–Cu": 2.86}, "neighbours": {"Sc": "12 Cu at 2.86 Å and 4 Al at 2.98 Å", "Cu": "6 Cu (3 at 2.43 and 3 at 2.44 Å), 3 Al at 2.86 Å and 3 Sc at 2.86 Å [icosahedron]", "Al": "12 Cu at 2.86 Å and 4 Sc at 2.98 Å"}, "lowest_mixture_of_other_formulas": [{"formula": "Sc6Cu16Al7", "space_group": "Fm-3m", "share_of_atoms": 0.592, "formation_energy_eV_per_atom": -0.403, "structure_is_by_analogy": true}, {"formula": "ScCu5", "space_group": "F-43m", "share_of_atoms": 0.265, "formation_energy_eV_per_atom": -0.166, "structure_is_by_analogy": true}, {"formula": "Cu5Al", "space_group": "P-62m", "share_of_atoms": 0.143, "formation_energy_eV_per_atom": -0.137, "structure_is_from": "Alexandria"}], "energy_above_that_mixture_meV_per_atom": -6}, "notes_on_the_results": {"notes": ["The relaxed crystal is itself among the listed phases, one built by analogy with a form of ScCu₄In.", "No lower state came from starting with parallel spins.", "It has no gap, as the valence and conduction bands overlap, by at least 0.49 eV."]}, "run_times": {"relaxation_and_ground_state": ["The learned potential PET-MAD, first guess at the structure, which DFT may not use (6 atoms): 10 s on 4 vCPUs (AMD EPYC).", "r²SCAN single point, 5 runs (6 atoms): from 5 s (7×7×7 k-mesh, light settings) to 8 s (10×10×10 k-mesh) on 4 vCPUs (AMD EPYC), summing to 33 s.", "r²SCAN relaxation (6 atoms, 8×8×8 k-mesh, 4 steps): 9 s on 4 vCPUs (AMD EPYC).", "r²SCAN single point with band energies, 3 runs (6 atoms, 8×8×8 k-mesh): from 10 s (bands at 22 k-points) to 19 s (bands at 298 k-points) on 4 vCPUs (AMD EPYC), summing to 43 s.", "Together these used 6.3 vCPU-minutes."]}}